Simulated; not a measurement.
{"formula": "SrAg4Ga2", "space_group": "P4_2/mnm", "property": "relaxed structure and formation energy", "method": {"name": "r²SCAN", "program": "dft", "known_error": "On alloys and other crystals with few anions or none in our tests, it missed measured formation enthalpies by 0.05 eV per atom and volumes by 1.5% on average. Its competing phases and elements may have used any of our builds. Put on one zero, their energies agreed within 0.13 meV per atom in nine of ten, but about one magnetic run in fifty ended in another state."}, "notes": ["A learned potential took the relaxation's first steps, and DFT finished it. No distortion of lower symmetry was looked for, except any that an order of spins or orbitals brings, so the crystal may be unstable against one.", "The hull is built from a list of measured and predicted phases of these elements, in the same method. Most of those were relaxed by a learned potential and then loosely by DFT, which in a few left the potential's cell as it was.", "In our tests the cohesive energies of 22 transition metals missed by 0.4 eV per atom on average, and a compound carries its elements' errors in proportion.", "The states at the Fermi level are averaged over about 0.1 eV.", "The formation energy is relative to fcc Sr (ferromagnetic in r²SCAN, unlike the real metal; the moments lower that metal by about 8 meV per Sr atom), fcc Ag and α-Ga."], "values": {"formation_energy_eV_per_atom": -0.215, "energy_above_hull_meV_per_atom": 43, "cohesive_energy_eV_per_atom": 2.92, "band_gap_eV": 0.0, "states_at_fermi_level_per_eV_per_atom": 0.36, "unenhanced_sommerfeld_coefficient_mJ_per_K2_per_mol_of_atoms": 0.86, "density_g_per_cm3": 7.77, "volume_Å3_per_atom": 20.12, "magnetic_order": "none", "dimensions_of_bonding": 3, "is_polar": false, "nearest_neighbours_Å": {"Ag–Ga": 2.68, "Sr–Ga": 3.28}, "neighbours": {"Sr": "6 Ga (4 at 3.28 and 2 at 3.29 Å) and 12 Ag (8 at 3.54 and 4 at 3.70 Å)", "Ag": "3 Ga at 2.68 Å, 6 Ag (5 at 2.97 and 1 at 3.02 Å) and 3 Sr (2 at 3.54 and 1 at 3.70 Å)", "Ga": "6 Ag at 2.68 Å and 3 Sr (2 at 3.28 and 1 at 3.29 Å)"}, "lowest_mixture_of_other_formulas": [{"formula": "Ag", "share_of_atoms": 0.571}, {"formula": "SrGa2", "space_group": "P6/mmm", "share_of_atoms": 0.429, "formation_energy_eV_per_atom": -0.602, "structure_is_from": "the Materials Project"}], "energy_above_that_mixture_meV_per_atom": 43}, "structure": {"cell": {"a": 8.258, "c": 4.129}, "sites": [["Sr", "2a", 0, 0, 0], ["Ag", "8i", 0.1626, 0.5831, 0], ["Ga", "4f", 0.2816, 0.2816, 0]], "relaxed_in": "r²SCAN", "before_relaxation": {"source": "a calculated one from the Alexandria database", "space_group": "P4_2/mnm", "cell": {"a": 8.244, "c": 4.263}, "sites": [["Sr", "2a", 0, 0, 0], ["Ag", "8i", 0.1606, 0.5859, 0], ["Ga", "4f", 0.2835, 0.2835, 0]]}}, "notes_on_the_results": {"notes": ["Another structure of this formula, one from Alexandria in space group Cmmm, lies 23 meV per atom below the crystal. That structure has a formation energy of −0.238 eV per atom and 20.5 Å³ per atom, and is listed with 7 atoms in its primitive cell. On its own mesh of k-points, that structure's gap is zero in r²SCAN.", "No lower state came from starting with parallel or opposed spins."]}, "run_times": {"relaxation_and_ground_state": ["The learned potential PET-MAD, first guess at the structure, which DFT may not use (14 atoms): 6 s on 4 vCPUs (AMD EPYC).", "r²SCAN single point, 10 runs (14 atoms): from 17 s (108 k-points, light settings) to 56 s (108 k-points, spin-polarised, light settings) on 4 vCPUs (Intel Xeon), summing to 5.0 min.", "r²SCAN single point, 3 runs (28 atoms, spin-polarised, light settings): from 22 s to 35 s (both of those: 81 k-points) on 16 vCPUs, summing to 87 s.", "r²SCAN relaxation (14 atoms, 160 k-points, 8 steps): 17 s on 16 vCPUs (Intel Xeon).", "r²SCAN single point with band energies (14 atoms, 160 k-points, bands at 103 k-points): 22 s on 16 vCPUs (Intel Xeon).", "Together these used 54 vCPU-minutes."]}}